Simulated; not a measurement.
{"formula": "SrBi6V4O20", "space_group": "P-1", "property": "vacancy", "of": {"defect": "O vacancy", "site": ["O", "2i", 0.3345, 0.9097, 0.8959], "charge": 0}, "method": {"name": "r²SCAN supercell, relaxed in a fixed cell", "program": "dft", "known_error": "In 25 pure metals the vacancy's energy was 0.3 eV from the measured one on average and up to 1.1 eV off, and O's in twelve oxides 0.8 eV and up to 1.9; no alloy or metallic compound was checked, and of magnetic compounds only two oxides, whose O vacancies were 0.3 and 0.9 eV too high."}, "notes": ["It is in a supercell of 93 atoms that repeats every 10.4 Å.", "In the compound the chemical potential of O is at most its element's, and wherever it is lower, the vacancy costs less by as much.", "Only the neutral defect was calculated, though in a crystal with a gap a charged one may cost less.", "An element's sites are numbered in the order in which the structure lists them.", "The values leave out spin–orbit coupling.", "The remaining notes are on the crystal's structure and ground state.", "With spin–orbit coupling a gap in r²SCAN is usually too narrow, so it needn't be nearer the real one than the gap without."], "caution": "The crystal's structure or ground state is in some doubt; see the notes after the results.", "structure": {"cell": {"a": 7.149, "b": 7.95, "c": 9.384, "alpha": 106.65, "beta": 93.75, "gamma": 112.68}, "sites": [["Sr", "1a", 0, 0, 0], ["Bi", "2i", 0.2008, 0.7104, 0.6705], ["Bi", "2i", 0.3438, 0.1264, 0.519], ["Bi", "2i", 0.4235, 0.7913, 0.0713], ["V", "2i", 0.0533, 0.275, 0.7596], ["V", "2i", 0.3446, 0.3945, 0.2607], ["O", "2i", 0.0529, 0.791, 0.4258], ["O", "2i", 0.1059, 0.2439, 0.2741], ["O", "2i", 0.1296, 0.8314, 0.1447], ["O", "2i", 0.1692, 0.5254, 0.837], ["O", "2i", 0.2318, 0.1804, 0.7575], ["O", "2i", 0.3345, 0.9097, 0.8959], ["O", "2i", 0.3541, 0.3048, 0.0751], ["O", "2i", 0.3745, 0.6313, 0.3143], ["O", "2i", 0.4453, 0.9636, 0.6281], ["O", "2i", 0.4691, 0.6257, 0.6305]], "relaxed_in": "r²SCAN", "starting_structure": "a calculated one from the Materials Project"}, "values": {"formation_energy_with_its_atom_put_in_its_element_eV": 3.68, "the_same_with_no_atom_moved_eV": 4.28, "element_as": "O₂ molecules", "change_of_net_moment_muB": 0.0}, "ground_state": {"method": "r²SCAN", "program": "dft", "energy_above_hull_meV_per_atom": 0, "magnetic_order": "none"}, "notes_on_the_results": {"notes": ["Of the sites that DFT relaxed, the cheapest is O6.", "Relaxing moves the nearest atoms: 3 Bi by between 0.28 Å inwards and 0.46 Å outwards. The distances that shorten by 0.4 Å or more, to under 3.6 Å, are 2 Bi–O from 2.76 to 2.33 Å, 1 Bi–Bi from 3.77 to 3.23 Å and 1 Bi–O from 2.89 to 2.48 Å.", "The crystal's gap in r²SCAN is 3.16 eV, and the vacancy leaves 2.0 electrons in it, about 1.3 eV above the valence band.", "A learned potential (PET-OMat) gave DFT its first guesses, and found no other low minimum by pushing the atoms around this vacancy. From the undistorted crystal, DFT reached the same energy. Also relaxed: O9, 0.10 eV higher (its largest move is Bi's 0.27 Å, its shortest new contact is Bi–Bi at 3.25 Å and its highest filled level lies about 1.2 eV above the valence band); O8, 0.82 eV higher (its largest move is Bi's 0.32 Å, its shortest new contact is Bi–V at 3.01 Å and its highest filled level lies about 1.2 eV above the valence band); O10, 0.84 eV higher (its largest move is Bi's 0.57 Å, its shortest new contact is Bi–V at 3.06 Å and its highest filled level lies about 1.1 eV above the valence band); O1 from its first guess, 0.86 eV higher; O1 from the undistorted crystal, 0.92 eV higher; O5 from the undistorted crystal, 0.95 eV higher; O4, 0.96 eV higher; O5 from its first guess, 1.01 eV higher; O7 from the undistorted crystal, 1.13 eV higher. Further sites were relaxed only with that potential, which puts O3 higher, though it can misrank them, but can't rule out O2.", "The remaining notes are on the crystal's structure and ground state.", "The ground state's band edges weren't searched for again with spin–orbit coupling, so its gap with that may be too wide.", "Without spin–orbit coupling, a wide gap in r²SCAN of an oxide of Bi is typically within about 10% of the measured edge of absorption."]}, "run_times": {"this_property": ["The learned potential PET-OMat, relaxations of a supercell with a vacancy (92 atoms, 10 defect positions): 5.6 min on 16 vCPUs (Intel Xeon).", "r²SCAN relaxation in a fixed cell, 21 runs (8 k-points): from 43 s (92 atoms, 9 steps) to 9.5 min (92 atoms, 30 steps) on 16 vCPUs, summing to 50 min.", "r²SCAN single point, 54 runs: from 8 s (31 atoms, 24 k-points) to 2.5 min (92 atoms, 8 k-points, spin-polarised) on 16 vCPUs, summing to 51 min.", "Together these used 28 vCPU-hours.", "Its runs, timed or not, include those on the perfect crystal, but not any shared ones behind its element's energy."]}}